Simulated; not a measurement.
{"formula": "GaVO4", "space_group": "I-4", "property": "second-order optical susceptibility", "method": {"name": "r²SCAN perturbation theory to third order, for the electrons at low frequency with the ions held", "program": "The DFT code, with our own scripts for the figures over directions", "known_error": "In our tests on 17 crystals with gaps over 1.5 eV in r²SCAN, a main entry was typically 15% from the one measured with infrared light and at worst 3 times it, in NaNO₂, and small entries were far rougher."}, "notes": ["The response has local fields but no excitons, and keeps r²SCAN's own gap, which is about 3.9 eV on its k-mesh, though a mesh can miss the band edges.", "d is half of χ⁽²⁾, in Voigt's notation with x, y and z along a, b and c. Symmetry, and Kleinman's at low frequency, gives the entries that aren't listed, and all change sign in the inverted crystal.", "A powder's d is Kurtz and Perry's root mean square over orientations, which ignores phase matching. The largest d is a size, without its sign.", "Miller's ratio is the powder's d over the cube of the mean linear susceptibility.", "The remaining notes are on the crystal's structure and ground state.", "In our tests on thirteen oxides of pentavalent V, the gap in r²SCAN was from 13% narrower than the measured one to 30% wider, and more often wider."], "structure": {"cell": {"a": 5.391, "c": 8.034}, "sites": [["Ga", "2a", 0, 0, 0], ["V", "2c", 0, 0.5, 0.25], ["O", "8g", 0.0981, 0.2597, 0.1292]], "relaxed_in": "r²SCAN", "starting_structure": "a calculated one, made by putting other elements into a structure from the Materials Project or the Crystallography Open Database and relaxing it with the learned potential PET-OMat"}, "values": {"powder_d_pm_per_V": 2.63, "largest_d_with_pump_and_harmonic_polarised_alike_pm_per_V": 3.6, "light_polarised_for_that_d": "at θ = 55° from z and φ = 24° from x", "d_pm_per_V": {"d14": 2.31, "d31": 2.09}, "refractive_indices_for_light_polarised": {"across c": 1.665, "along c": 1.68}, "miller_ratio_pm_per_V": 0.46}, "ground_state": {"method": "r²SCAN", "program": "dft", "energy_above_hull_meV_per_atom": 37, "magnetic_order": "none"}, "notes_on_the_results": {"notes": ["The remaining notes are on the crystal's structure and ground state.", "The crystal lies 37 meV per atom above another structure of this formula, one built by analogy with a form of InVO₄, in space group Cmcm."]}, "run_times": {"this_property": ["r²SCAN DFPT Raman tensors and χ⁽²⁾ with their ground state (6 atoms, 3×3×3 k-mesh, 4×4×4 k-mesh for the density and further k-points of its own for the field's response): 13 s on 16 vCPUs (AMD EPYC)."]}}